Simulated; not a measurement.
{"formula": "K2Tl3InBr6", "space_group": "C2/m", "property": "Bader charges", "method": {"name": "r²SCAN+rVV10, with Bader's analysis of the density", "program": "our DFT code", "known_error": "In our tests on over 100 crystals, our DFT code's and VASP's mean charges of an element differed by 0.01 e in the median, and by about 0.3 e at most, in perchlorates, where our DFT code's match a calculation with all the electrons."}, "notes": ["A Bader charge is not an oxidation state: in a salt it's usually smaller, and in an alloy it also counts how the atoms share the space.", "Our own script averages the atoms' charges, and gives any maximum of the density on a bond between two like atoms of a non-metal or metalloid to those atoms.", "The values leave out spin–orbit coupling.", "The remaining notes are on the crystal's structure and ground state.", "Without spin–orbit coupling, the gap in r²SCAN+rVV10 of a halide of Tl or Pb is typically about 10% too narrow.", "With spin–orbit coupling a gap in r²SCAN+rVV10 is usually too narrow, so it needn't be nearer the real one than the gap without."], "values": {"mean_charges_e": {"K": 0.84, "Tl": 0.67, "In": 0.72, "Br": -0.73}, "mean_basin_volumes_Å3": {"K": 21.7, "Tl": 33.2, "In": 31.8, "Br": 41.9}}, "structure": {"cell": {"a": 20.283, "b": 4.631, "c": 9.337, "beta": 103.44}, "sites": [["K", "4i", 0.3331, 0, 0.1658], ["Tl", "2a", 0, 0, 0], ["Tl", "4i", 0.3339, 0, 0.6663], ["In", "2c", 0, 0, 0.5], ["Br", "4i", 0.167, 0, 0.5897], ["Br", "4i", 0.1682, 0, 0.0806], ["Br", "4i", 0.4971, 0, 0.2504]], "relaxed_in": "r²SCAN+rVV10", "starting_structure": "a calculated one from the Alexandria database"}, "ground_state": {"method": "r²SCAN+rVV10", "program": "our DFT code", "energy_above_hull_meV_per_atom": 31, "magnetic_order": "none"}, "run_times": {"this_property": ["Our DFT code, r²SCAN+rVV10 single point with Bader charges (12 atoms, 96 k-points): 21 s on 16 vCPUs (AMD EPYC)."]}}